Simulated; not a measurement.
{"formula": "NiO2", "space_group": "P-3m1", "property": "Seebeck coefficient against doping and temperature", "of": {"carriers": "electrons"}, "method": {"name": "Boltzmann equation at a constant relaxation time, on HSE06's bands with spin–orbit coupling, as our own script fitted them to its levels and r²SCAN's", "program": "The DFT code and BoltzTraP2 26.3.1"}, "notes": ["BoltzTraP2 interpolated the bands from 398 k-points that symmetry leaves distinct, and misses further points near the edges by about 1 meV.", "Each mass is that of one parabolic band with as many electrons and the same conductivity or Seebeck coefficient.", "The values without an axis are for grains of all orientations side by side.", "While one sign of carrier conducts, the coefficient depends on how the relaxation time changes with energy, and not on its length. The second set of values has scattering in proportion to the density of states, which in doped crystals missed measurements by more, nearly always falling short, and sometimes had the wrong sign.", "Doping only moves the Fermi level in the static crystal's bands, which is crude at 10²¹ per cm³. Phonon drag and polarons are left out, and whether the crystal can be so doped or so heated isn't calculated.", "The remaining notes are on the crystal's structure and ground state.", "In a compound of low-spin Fe, Co or Ni without moments, the gap in r²SCAN+U+rVV10 can be too wide as well as too narrow."], "caution": "Some of these results are doubtful; see the notes after them.", "values": {"net_doping_per_cm3": [1e+18, 1e+19, 1e+20, 1e+21], "seebeck_coefficient_microvolt_per_K": {"300 K": [-634, -436, -243, -87], "600 K": [-728, -530, -334, -155], "900 K": [-789, -591, -394, -207]}, "seebeck_coefficient_with_scattering_by_density_of_states_microvolt_per_K": {"300 K": [-582, -385, -195, -49], "600 K": [-669, -470, -274, -97], "900 K": [-720, -522, -324, -137]}, "seebeck_coefficient_by_axis_microvolt_per_K": {"a": {"300 K": [-634, -436, -243, -87], "600 K": [-728, -530, -334, -155], "900 K": [-789, -590, -393, -207]}, "c": {"300 K": [-635, -438, -244, -87], "600 K": [-729, -530, -334, -156], "900 K": [-790, -592, -395, -209]}}, "conductivity_over_relaxation_time_1e18_per_ohm_m_s": {"300 K": [0.032, 0.32, 3.2, 29], "600 K": [0.029, 0.29, 2.9, 27], "900 K": [0.025, 0.25, 2.5, 24]}, "conductivity_over_relaxation_time_by_axis_1e18_per_ohm_m_s": {"a": {"300 K": [0.037, 0.37, 3.7, 34], "600 K": [0.034, 0.34, 3.3, 31], "900 K": [0.029, 0.29, 2.9, 27]}, "c": {"300 K": [0.021, 0.21, 2.1, 19], "600 K": [0.019, 0.19, 1.9, 18], "900 K": [0.017, 0.17, 1.7, 16]}}, "fermi_level_above_the_conduction_band_bottom_eV": {"300 K": [-0.13, -0.07, 0.0, 0.11], "600 K": [-0.31, -0.19, -0.07, 0.08], "900 K": [-0.52, -0.34, -0.16, 0.04]}, "conductivity_mass_in_electron_masses": {"300 K": [0.89, 0.89, 0.89, 0.98], "600 K": [0.98, 0.98, 0.99, 1.1], "900 K": [1.1, 1.1, 1.1, 1.2]}, "seebeck_mass_in_electron_masses": {"300 K": [3.0, 3.0, 3.0, 3.1], "600 K": [3.1, 3.1, 3.1, 3.2], "900 K": [3.3, 3.3, 3.3, 3.4]}, "highest_power_factor_over_relaxation_time_1e10_W_per_m_K2_s": {"300 K": 24, "600 K": 64, "900 K": 100}, "doping_at_that_power_factor_per_cm3": {"300 K": 4e+20, "600 K": 1e+21, "900 K": 1e+21}, "seebeck_coefficient_at_that_power_factor_microvolt_per_K": {"300 K": -135, "600 K": -155, "900 K": -207}, "gap_of_these_bands_eV": 2.49}, "structure": {"cell": {"a": 2.77, "c": 4.35}, "sites": [["Ni", "1a", 0, 0, 0], ["O", "2d", "1/3", "2/3", 0.2171]], "relaxed_in": "r²SCAN+U+rVV10 (U = 2.4 eV on Ni)", "starting_structure": "a calculated one from the Materials Project"}, "ground_state": {"method": "r²SCAN+U+rVV10", "program": "dft", "energy_above_hull_meV_per_atom": 156, "magnetic_order": "none"}, "notes_on_the_results": {"notes": ["The bands are r²SCAN's, corrected by a fit to HSE06's own levels at 108 k-points. Near the edges the fit misses a point that is left out of it by about 12 meV, on average.", "The bands have a gap of 2.49 eV, against a gap of 1.30 eV in r²SCAN with spin–orbit coupling.", "Within 0.3 eV of their bottom, the conduction bands have minima at a point near k = (0, 0.28, 0.32) (6 valleys). Here k is in the reciprocal axes of the conventional cell. Valleys with a barrier of under 15 meV between them count as one.", "The highest power factor is sought among the dopings of 10¹⁷ to 10²¹ per cm³ that give the coefficient the carriers' own sign, and leave the Fermi level within 0.5 eV of the gap. At 600 and 900 K it is still rising at one of those limits."], "on_the_method": {"known_error": "In our only tests with gaps over 1 eV in r²SCAN, on three oxides and TiCoSb, whose gaps reach 2.2 eV, it fell short of all 14 measured coefficients, typically by a third."}}, "run_times": {"this_property": ["r²SCAN single point, 2 runs (3 atoms): 4 s (384 k-points) and 5 s (1,521 k-points) on 4 vCPUs (AMD EPYC).", "r²SCAN single point with band energies, 2 runs (3 atoms, 384 k-points): 4 s (bands at 31 k-points) and 5 s (bands at 256 k-points) on 4 vCPUs (AMD EPYC).", "r²SCAN+SOC single point with band energies, 5 runs (3 atoms, 384 k-points): from 7 s (bands at 40 k-points) to 10 s (bands at 229 k-points) on 4 vCPUs (AMD EPYC), summing to 42 s.", "Gaussian-process model of a hybrid's correction to the bands, 4 runs: 1 to 2 s each on 4 vCPUs (Intel Xeon), summing to 5 s.", "HSE06+SOC single point with band energies, 3 runs (3 atoms, 320 k-points, light settings): from 20 s (bands at 28 k-points) to 21 s (bands at 20 k-points) on 16 vCPUs (AMD EPYC), summing to 61 s.", "BoltzTraP2, band interpolation and Boltzmann transport (3 atoms, 6 bands, 398 irreducible k-points): 21 s on 4 vCPUs (Intel Xeon).", "BoltzTraP2, band interpolation and search for valleys (3 atoms, 6 bands, 398 irreducible k-points): 11 s on 4 vCPUs (Intel Xeon).", "Together these used 23 vCPU-minutes."]}}